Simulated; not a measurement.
{"material": "amorphous SiO₂/largely crystalline HfO₂ with an oxide layer of 50% Lu and 50% Mg", "family": "dipole layers between amorphous silica and largely crystalline hafnia", "design": {"dopant": "Mg", "codopant": "Lu", "share": 50}, "added_cations_1e14_per_cm2": {"Lu": 3.63, "Mg": 3.63}, "method": "Learned potentials made this structure. NEP89 quenched the two films, and PET-MAD relaxed them, and then, with every mass set to 25 u, melted the middle of the stack at 5000 K, held it at 3200 K for 4.5 ps, cooled it to 1400 K in 9 ps and then to 100 K, and relaxed it. r²SCAN at 500 eV (PAW, Γ point, dipole correction) then relaxed it for up to 12 steps, towards 0.12 eV/Å. Atoms tagged 0 stayed where the potentials put them, and those tagged 2 moved as one body. The undoped stacks' and crystalline oxides' values were calculated beforehand in the DFT code, with the same PAW files. A threshold shift is the vacuum step of a blank, which is the same stack with a layer of HfO₂, less this stack's.", "check_against_measurements": "This method missed its check: for six elements, differences between mean shifts were 0.32 V off, where 0.25 was allowed and predicting no change gives 0.44. That supports a large change's direction, and not its size. The other quantities are unchecked. No measured shift was compared for Lu.", "limits": "There is no silicon channel, gate metal or fixed charge, and the layer was put at the interface by hand. The potentials have no explicit long-range electrostatics. PET-MAD's energies favour large dipoles more than r²SCAN's do, so it probably exaggerates differences between layers. The slab's free faces can set its gap. The melt's height is fixed by an assumed volume for each oxide, which the added thickness mostly repeats.", "note": "This is one small glass. Its step scatters from glass to glass by 0.6 to 1.2 V, depending on the layer, so only the mean of many is a prediction. A state's shares are as the DFT code divides it among the atoms, and another division would give other shares.", "zero_of_the_shifts": "The blank only adds HfO₂ to HfO₂, which should shift nothing, yet its vacuum step lies 0.26 ± 0.05 V from that of the stack with no layer, for an unknown cause. So the zero of these shifts is unsure by about that much, and those from the blank were mostly more negative than the measured ones.", "threshold_shift_of_all_cells_V": {"mean": -0.289, "standard_error": 0.077, "cells": 128, "mean_from_the_stack_with_no_layer": -0.025}, "r2SCAN": {"vacuum_step_hafnia_less_silica_eV": -1.19, "slab_gap_eV": 4.181, "highest_filled_state_shares": {"Si": 0.0, "O": 0.95, "Hf": 0.05, "Mg": 0.0, "Lu": 0.0}, "lowest_empty_state_shares": {"Si": 0.02, "O": 0.55, "Hf": 0.26, "Mg": 0.06, "Lu": 0.11}, "threshold_shift_V": -0.318, "largest_force_left_eV_per_angstrom": 0.073, "dopants": {"Lu": {"effective_coordination_number": 4.71, "oxygen_bond_angstrom": 2.182, "share_of_its_oxygens_on_Si": 0.53, "share_of_its_oxygens_on_Hf": 0.47}, "Mg": {"effective_coordination_number": 4.1, "oxygen_bond_angstrom": 2.005, "share_of_its_oxygens_on_Si": 0.69, "share_of_its_oxygens_on_Hf": 0.31}}, "Si_O_Si_bridges": 42, "oxygens_on_one_Si": 12, "O_O_bonds": 0}, "structure_from_the_learned_potentials": {"cell_angstrom": [10.5, 10.5, 29.0], "elements": "Si O O O O O O Si O Si O O Si O Si Si O O O O O O O Si O Si Si Si O Si O O Si O Si O O O Si Si O O O O O O Si Si O O O O O O Si Si O O O O O Si Si O O O O Si O Si O Si O Hf Hf O Hf Hf Hf O O Hf Hf O O Hf Hf O Hf O O O O O O O Hf O Hf Hf O O O Hf O O O O O O Hf O O Hf O O O Hf O O O Hf O O O Hf O Hf O O O O O O O Hf Hf O Hf Hf O O O O Mg O Lu Mg Lu O O O Mg O O Lu Lu Mg O O O O", "tags": "000101010101000101100110101010011100000101101001111000110010110010111110122221212221221211212122211112212211221111111222222112211121212112212111111111111111111111", "positions_angstrom": [[4.192, 7.309, 6.398], [10.113, 2.678, 7.074], [5.676, 0.878, 5.276], [3.75, 3.447, 10.21], [7.445, 2.252, 6.781], [4.002, 5.039, 12.348], [2.158, 2.069, 6.552], [3.353, 6.063, 13.424], [2.629, 6.923, 6.17], [1.797, 1.028, 12.431], [1.363, 6.406, 8.498], [2.064, 5.441, 10.732], [7.486, 5.762, 8.732], [6.693, 7.176, 8.619], [5.198, 10.013, 6.095], [8.557, 0.259, 9.935], [8.448, 8.192, 6.531], [7.69, 5.481, 10.316], [7.905, 7.979, 11.364], [10.499, 6.681, 6.131], [5.989, 3.708, 5.408], [5.407, 8.546, 10.314], [1.563, 8.029, 10.576], [3.377, 1.341, 7.348], [2.353, 9.985, 12.147], [1.363, 6.176, 6.871], [10.385, 2.072, 14.153], [5.959, 2.256, 6.158], [0.245, 1.029, 12.935], [1.162, 3.162, 7.234], [6.44, 9.789, 7.116], [8.622, 5.935, 12.831], [1.076, 6.559, 10.07], [9.797, 10.497, 10.851], [8.837, 1.728, 7.379], [5.156, 6.067, 6.038], [8.263, 9.516, 8.934], [6.666, 4.734, 7.778], [5.213, 7.354, 9.236], [0.933, 4.574, 14.891], [4.788, 8.552, 5.492], [5.959, 9.21, 12.723], [4.611, 6.007, 9.958], [4.737, 2.256, 7.258], [5.992, 8.239, 15.505], [1.644, 3.34, 8.79], [6.424, 5.077, 6.184], [4.404, 7.939, 15.357], [2.677, 4.425, 18.028], [2.789, 1.5, 13.625], [2.172, 5.42, 14.3], [8.926, 6.031, 8.049], [8.643, 1.626, 8.986], [3.774, 10.405, 6.764], [6.641, 9.042, 11.267], [8.586, 6.444, 11.332], [4.245, 7.67, 7.995], [7.83, 5.786, 5.683], [2.846, 7.435, 12.723], [1.404, 4.589, 6.547], [10.107, 5.447, 15.07], [1.711, 8.431, 12.134], [8.938, 6.659, 6.538], [8.978, 0.225, 6.766], [0.361, 8.403, 13.002], [2.813, 1.052, 8.845], [10.066, 6.423, 10.622], [2.547, 2.417, 9.757], [1.862, 1.916, 11.114], [3.627, 4.985, 10.756], [7.196, 0.05, 10.908], [8.029, 9.513, 7.324], [9.656, 4.442, 17.951], [9.613, 1.522, 23.297], [4.365, 9.355, 22.196], [0.866, 7.916, 23.721], [6.114, 1.52, 23.298], [0.924, 3.159, 18.22], [9.613, 6.771, 23.296], [4.403, 9.702, 20.076], [2.615, 8.238, 21.904], [7.863, 9.358, 22.2], [2.615, 6.768, 23.293], [4.235, 4.153, 20.023], [0.861, 5.475, 23.663], [0.864, 4.104, 22.195], [9.744, 5.597, 19.617], [7.859, 5.478, 23.67], [2.622, 0.45, 19.476], [0.744, 9.651, 19.979], [7.865, 2.67, 23.724], [6.282, 7.08, 18.258], [6.114, 2.99, 21.908], [0.621, 8.15, 16.315], [7.865, 7.919, 23.724], [4.364, 7.916, 23.722], [7.863, 4.108, 22.198], [0.525, 1.275, 15.417], [7.795, 8.345, 18.149], [6.176, 0.388, 19.671], [6.148, 9.696, 18.056], [2.614, 2.988, 21.903], [4.362, 2.667, 23.722], [4.541, 8.308, 18.452], [7.859, 0.228, 23.672], [9.602, 0.268, 21.713], [4.565, 1.557, 19.232], [3.605, 9.199, 14.817], [0.867, 2.666, 23.721], [2.61, 0.264, 21.711], [2.762, 5.573, 19.684], [8.088, 4.398, 19.984], [3.974, 7.048, 19.744], [4.289, 3.237, 18.17], [9.299, 7.429, 19.043], [2.61, 9.365, 18.209], [6.93, 4.414, 15.004], [0.865, 9.354, 22.196], [9.613, 8.242, 21.908], [6.109, 0.267, 21.712], [0.861, 0.225, 23.665], [4.364, 4.105, 22.195], [2.611, 5.514, 21.711], [7.892, 9.607, 20.029], [8.78, 9.669, 14.499], [6.114, 6.768, 23.297], [6.108, 5.517, 21.71], [7.999, 3.234, 18.327], [0.916, 1.644, 19.74], [1.138, 6.656, 19.046], [4.365, 0.225, 23.668], [7.77, 1.683, 19.62], [6.115, 8.241, 21.909], [0.517, 3.492, 13.69], [9.602, 5.518, 21.711], [6.214, 2.596, 15.49], [9.646, 0.542, 19.603], [9.614, 2.992, 21.908], [2.614, 1.518, 23.295], [0.719, 8.4, 18.212], [4.364, 5.474, 23.667], [8.22, 7.326, 16.417], [6.178, 3.984, 17.6], [0.872, 4.308, 20.021], [9.59, 9.866, 12.629], [7.381, 1.759, 16.829], [4.329, 10.461, 13.412], [6.869, 9.583, 14.426], [9.148, 0.644, 16.195], [9.715, 1.941, 17.952], [9.476, 9.811, 17.88], [2.481, 1.802, 17.804], [2.47, 1.98, 15.723], [5.938, 0.902, 14.416], [4.341, 2.699, 16.103], [9.797, 7.589, 14.892], [6.434, 6.143, 16.286], [8.653, 4.454, 14.069], [3.962, 7.324, 16.783], [1.298, 3.62, 16.126], [8.824, 2.342, 14.437], [4.512, 6.546, 14.447]]}, "structure_after_r2SCAN": {"cell_angstrom": [10.5, 10.5, 29.0], "elements": "Si O O O O O O Si O Si O O Si O Si Si O O O O O O O Si O Si Si Si O Si O O Si O Si O O O Si Si O O O O O O Si Si O O O O O O Si Si O O O O O Si Si O O O O Si O Si O Si O Hf Hf O Hf Hf Hf O O Hf Hf O O Hf Hf O Hf O O O O O O O Hf O Hf Hf O O O Hf O O O O O O Hf O O Hf O O O Hf O O O Hf O O O Hf O Hf O O O O O O O Hf Hf O Hf Hf O O O O Mg O Lu Mg Lu O O O Mg O O Lu Lu Mg O O O O", "tags": "000101010101000101100110101010011100000101101001111000110010110010111110122221212221221211212122211112212211221111111222222112211121212112212111111111111111111111", "positions_angstrom": [[4.192, 7.309, 6.398], [10.113, 2.678, 7.074], [5.676, 0.878, 5.276], [3.778, 3.467, 10.175], [7.445, 2.252, 6.781], [4.064, 5.048, 12.33], [2.158, 2.069, 6.552], [3.529, 6.128, 13.413], [2.629, 6.923, 6.17], [2.021, 1.059, 12.468], [1.363, 6.406, 8.498], [2.089, 5.464, 10.744], [7.486, 5.762, 8.732], [6.693, 7.176, 8.619], [5.198, 10.013, 6.095], [8.511, 0.271, 9.946], [8.448, 8.192, 6.531], [7.724, 5.47, 10.306], [7.923, 7.959, 11.306], [10.499, 6.681, 6.131], [5.989, 3.708, 5.408], [5.4, 8.514, 10.354], [1.654, 8.057, 10.579], [3.377, 1.341, 7.348], [2.553, 10.019, 12.161], [1.363, 6.176, 6.871], [10.665, 2.114, 14.228], [5.959, 2.256, 6.158], [0.485, 1.046, 13.016], [1.162, 3.162, 7.234], [6.44, 9.789, 7.116], [8.714, 5.924, 12.803], [1.118, 6.595, 10.076], [9.698, 10.568, 10.95], [8.837, 1.728, 7.379], [5.156, 6.067, 6.038], [8.263, 9.516, 8.934], [6.666, 4.734, 7.778], [5.213, 7.354, 9.236], [1.194, 4.616, 14.957], [4.788, 8.552, 5.492], [6.139, 9.236, 12.76], [4.623, 5.998, 9.929], [4.737, 2.256, 7.258], [6.367, 8.174, 15.419], [1.644, 3.34, 8.79], [6.424, 5.077, 6.184], [4.761, 7.942, 15.34], [3.081, 4.386, 18.12], [3.04, 1.559, 13.625], [2.368, 5.543, 14.359], [8.926, 6.031, 8.049], [8.643, 1.626, 8.986], [3.774, 10.405, 6.764], [6.674, 9.028, 11.249], [8.626, 6.446, 11.311], [4.245, 7.67, 7.995], [7.83, 5.786, 5.683], [3.041, 7.491, 12.691], [1.404, 4.589, 6.547], [10.339, 5.469, 15.092], [1.898, 8.475, 12.124], [8.938, 6.659, 6.538], [8.978, 0.225, 6.766], [0.575, 8.457, 13.039], [2.813, 1.052, 8.845], [10.104, 6.482, 10.603], [2.575, 2.431, 9.747], [1.969, 1.927, 11.138], [3.648, 4.996, 10.749], [7.102, 0.058, 10.816], [8.029, 9.513, 7.324], [10.052, 4.428, 18.058], [10.042, 1.488, 23.408], [4.794, 9.321, 22.308], [1.295, 7.882, 23.832], [6.543, 1.486, 23.409], [1.323, 3.145, 18.316], [10.042, 6.737, 23.407], [4.825, 9.651, 20.177], [3.044, 8.204, 22.015], [8.292, 9.324, 22.311], [3.043, 6.734, 23.404], [4.634, 4.105, 20.123], [1.29, 5.441, 23.774], [1.293, 4.07, 22.306], [10.169, 5.561, 19.729], [8.288, 5.444, 23.781], [3.031, 0.418, 19.572], [1.162, 9.616, 20.083], [8.294, 2.636, 23.835], [6.686, 7.071, 18.365], [6.543, 2.956, 22.019], [0.977, 8.166, 16.426], [8.294, 7.885, 23.835], [4.792, 7.882, 23.833], [8.292, 4.074, 22.309], [0.845, 1.341, 15.489], [8.208, 8.33, 18.289], [6.582, 0.353, 19.782], [6.562, 9.672, 18.149], [3.043, 2.954, 22.014], [4.791, 2.633, 23.833], [4.94, 8.29, 18.524], [8.288, 0.194, 23.783], [10.031, 0.234, 21.824], [4.953, 1.501, 19.333], [3.974, 9.255, 14.901], [1.295, 2.632, 23.832], [3.038, 0.23, 21.822], [3.172, 5.52, 19.789], [8.52, 4.348, 20.105], [4.357, 7.012, 19.784], [4.68, 3.183, 18.27], [9.709, 7.39, 19.164], [3.013, 9.333, 18.305], [7.224, 4.443, 15.122], [1.294, 9.32, 22.307], [10.042, 8.208, 22.02], [6.538, 0.233, 21.823], [1.29, 0.191, 23.776], [4.793, 4.071, 22.306], [3.04, 5.48, 21.822], [8.292, 9.57, 20.146], [9.082, 9.699, 14.607], [6.543, 6.734, 23.408], [6.537, 5.483, 21.821], [8.403, 3.205, 18.443], [1.334, 1.617, 19.85], [1.544, 6.607, 19.128], [4.793, 0.191, 23.779], [8.177, 1.64, 19.724], [6.544, 8.207, 22.02], [0.84, 3.512, 13.762], [10.031, 5.484, 21.822], [6.594, 2.596, 15.604], [10.062, 0.526, 19.721], [10.043, 2.958, 22.02], [3.043, 1.484, 23.406], [1.119, 8.365, 18.335], [4.793, 5.44, 23.778], [8.579, 7.378, 16.519], [6.569, 3.896, 17.727], [1.29, 4.268, 20.125], [9.812, 9.936, 12.72], [7.778, 1.726, 16.918], [4.614, 10.562, 13.477], [7.167, 9.622, 14.436], [9.523, 0.615, 16.316], [10.116, 1.918, 18.069], [9.881, 9.795, 18.009], [2.861, 1.779, 17.88], [2.807, 2.049, 15.79], [6.267, 0.947, 14.467], [4.708, 2.673, 16.189], [10.14, 7.648, 15.004], [6.784, 6.201, 16.381], [8.878, 4.503, 14.077], [4.446, 7.317, 16.805], [1.626, 3.696, 16.203], [9.111, 2.389, 14.512], [4.728, 6.595, 14.381]]}, "run_times": ["melt and quench of 2 cells with the learned potential PET-MAD, 64 runs (162 atoms): 2,270 to 4,951 s each on 4 vCPUs (AMD EPYC, Intel Xeon).", "r²SCAN relaxation, 128 runs (162 atoms): 87 to 965 s each on 16 vCPUs (AMD EPYC, Intel Xeon).", "HSE06 single point, 4 runs (162 atoms): 624 to 1,263 s each on 16 vCPUs (AMD EPYC, Intel Xeon)."]}